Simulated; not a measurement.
{"formula": "CsCa(CO3)F", "space_group": "P-62m", "property": "Pockels effect", "method": {"name": "r²SCAN perturbation theory for χ⁽²⁾, the Raman tensors, the Born charges and the vibrations at Γ, in a clamped cell at 0 K and at low optical frequency", "program": "The DFT code, with our own scripts for combining those by Veithen, Gonze and Ghosez's formula", "known_error": "In our tests on ten bulk crystals with gaps over 1.5 eV in r²SCAN, a main entry was typically 16% from the measured one and 0.6 to 1.3 times it, but three or four times off against films of AlN and GaN, and other entries were rougher."}, "notes": ["r is in Voigt's notation, with x along a and z along c. Symmetry gives the entries that aren't listed, and all change sign in the inverted crystal.", "Each largest value is over all polarisations of the light and directions of the field. The field's sense, which isn't given, is the one that makes r positive, and its parts' signs follow that.", "A field E changes the refractive index n by −n³rE/2.", "The remaining notes are on the crystal's structure and ground state.", "The gap in r²SCAN is typically 20 to 30% too narrow, by our tests."], "values": {"largest_r_pm_per_V": 1.78, "largest_n3r_pm_per_V": 7.47, "largest_n3r_over_the_permittivity_along_the_field_pm_per_V": 1.06, "of_the_largest_r": {"light_polarised": "along a", "field": "along a", "electrons_part_pm_per_V": 0.8, "ions_part_pm_per_V": 0.98, "clamped_permittivity_along_the_field": 7.07, "vibrations_that_give_most": [{"frequency_cm-1": 251, "part_pm_per_V": 0.62, "kinetic_energy": "66% on Ca and 28% on O"}, {"frequency_cm-1": 156, "part_pm_per_V": 0.31, "kinetic_energy": "77% on F and 12% on O"}, {"frequency_cm-1": 98, "part_pm_per_V": -0.21, "kinetic_energy": "42% on Cs, 19% on Ca, 17% on O and 17% on F"}]}, "r_pm_per_V": {"r11": -1.78}, "electrons_parts_pm_per_V": {"r11": -0.8}, "ions_parts_pm_per_V": {"r11": -0.98}, "refractive_indices_for_light_polarised": {"across c": 1.613, "along c": 1.51}}, "structure": {"cell": {"a": 9.282, "c": 4.549}, "sites": [["Cs", "3f", 0.279, 0, 0], ["Ca", "3g", 0.6135, 0, 0.5], ["C", "1b", 0, 0, 0.5], ["C", "2d", "1/3", "2/3", 0.5], ["O", "3g", 0.8614, 0, 0.5], ["O", "6k", 0.2068, 0.5183, 0.5], ["F", "3f", 0.6158, 0, 0]], "relaxed_in": "r²SCAN", "starting_structure": "a measured one from the Crystallography Open Database"}, "ground_state": {"method": "r²SCAN", "program": "dft", "energy_above_hull_meV_per_atom": 0, "magnetic_order": "none"}, "notes_on_the_results": {"notes": ["The electrons' response keeps r²SCAN's own gap, which is about 5.2 eV on its k-mesh, though a mesh can miss the band edges. The cell is clamped, as above its acoustic resonances, so the part that a piezoelectric strain adds is left out.", "The product n³r is largest for about the same light and field as r.", "The ratio of n³r to the clamped permittivity along the field is largest for about the same light and field as r."]}, "run_times": {"this_property": ["r²SCAN DFPT Raman tensors and χ⁽²⁾ with their ground state (21 atoms, 16 k-points, 45-point k-mesh for the density and further k-points of its own for the field's response): 35 s on 16 vCPUs (AMD EPYC).", "r²SCAN DFPT Γ-point phonons, permittivity and Born charges with their ground state (21 atoms, 45 k-points, further k-points of its own for the field's response): 42 s on 16 vCPUs (AMD EPYC).", "Together these used 21 vCPU-minutes."]}}